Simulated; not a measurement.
{"formula": "BaTi4Se8", "space_group": "R-3m", "property": "magnetic moments under pressure", "method": {"name": "r²SCAN+rVV10, from cells of slightly less and more volume with the shape and atoms relaxed, at 0 K", "program": "dft", "known_error": "In our tests of r²SCAN on three strongly magnetic metals, the net moment's fall with pressure was within 12% of the measured one in two of them, but three times too small in YFe₂, and in 29 crystals whose d ln m/d ln V was 1 or more, another meta-GGA found no magnetic order in half, and typically differed by a factor of two in the rest."}, "notes": ["The remaining notes are on the crystal's structure and ground state.", "Without a U, r²SCAN+rVV10 can turn an insulating sulfide or selenide with moments into a metal, as r²SCAN did GaV₄S₈ in our tests, though most such metals had no gap in HSE06 either."], "caution": "The crystal's structure or ground state is in some doubt; see the notes after the results.", "structure": {"cell": {"a": 7.211, "c": 23.406}, "sites": [["Ba", "3a", 0, 0, 0], ["Ti", "3b", 0, 0, 0.5], ["Ti", "9d", 0.5, 0, 0.5], ["Se", "6c", 0, 0, 0.2311], ["Se", "18h", 0.1641, 0.8359, 0.5646]], "relaxed_in": "r²SCAN+rVV10", "starting_structure": "a calculated one from the Alexandria database"}, "values": {"log_moment_slope_with_log_volume": 2.62, "hydrostatic_bulk_modulus_GPa": 34.7}, "ground_state": {"method": "r²SCAN+rVV10", "program": "dft", "energy_above_hull_meV_per_atom": 22, "magnetic_order": "ferromagnetic", "kind_of_order_is_decided_in_this_method": false}, "notes_on_the_results": {"notes": ["With 2% less and more volume (steps of 0.02 in ln V), and the shape and atoms relaxed, in the same magnetic order, the pressure changes by +0.72 and −0.67 GPa, which is a bulk modulus of 34.7 GPa. Each 1% of volume changes a by 0.23% and c by 0.54%.", "The integral of the spin density's size, which is 0.20 μB per atom, changes by −6.53% when squeezed and by +3.93% when stretched, so d ln m/d ln V is 2.62. The net moment changes by −0.113 and +0.064 μB per formula unit.", "The remaining notes are on the crystal's structure and ground state.", "The magnetic order is undecided, since the lowest states are too close to rank with confidence. DFT often gives a metal weak moments that the real one lacks, so this one's may not be real."]}, "run_times": {"this_property": ["r²SCAN+rVV10 relaxation in a fixed cell, 5 runs (13 atoms, 245 k-points, spin-polarised): from 24 s (1 step) to 48 s (3 steps) on 16 vCPUs (AMD EPYC), summing to 2.8 min."]}}